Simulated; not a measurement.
{"formula": "Hf2WRu5B2", "space_group": "P4/mbm", "property": "electric field gradients and quadrupole couplings", "method": {"name": "r²SCAN", "program": "dft", "known_error": "In our tests on 74 crystals, 83 quadrupole couplings of various elements lay typically 10% from the measured ones, and within 25% four times in five, though small ones can be far off."}, "notes": ["The gradients are for atoms at rest. Vzz is the tensor's principal value of largest size. A coupling is the size of eQVzz/h, for the isotope's tabulated quadrupole moment Q (Stone, IAEA, INDC(NDS)-0833, 2021). A site's number counts its element's sites in the structure's order.", "Spin–orbit coupling is left out, which can move the gradients at and beside Hf and W. In our tests it moved some heavy elements' by next to nothing, and Bi's in Bi₂Se₃ by over half.", "We haven't compared a gradient at W with measurement, so the known error doesn't cover it."], "caution": "Some of these results are doubtful; see the notes after them.", "structure": {"cell": {"a": 9.393, "c": 3.058}, "sites": [["Hf", "4g", 0.176, 0.676, 0], ["W", "2a", 0, 0, 0], ["Ru", "2c", 0, 0.5, 0.5], ["Ru", "8j", 0.0708, 0.216, 0.5], ["B", "4g", 0.3792, 0.8792, 0]], "relaxed_in": "r²SCAN", "starting_structure": "a calculated one from the Alexandria database"}, "values": {"sites": {"Hf": {"Vzz_1e21_V_per_m2": 5.49, "asymmetry": 0.72, "isotope": "177Hf", "quadrupole_coupling_size_MHz": 447, "highest_NQR_line_MHz": 90.6}, "W": {"Vzz_1e21_V_per_m2": -2.89, "asymmetry": 0.0}, "Ru1": {"Vzz_1e21_V_per_m2": 8.75, "asymmetry": 0.51, "isotope": "101Ru", "quadrupole_coupling_size_MHz": 97.4, "highest_NQR_line_MHz": 27.9}, "Ru2": {"Vzz_1e21_V_per_m2": 5.4, "asymmetry": 0.69, "isotope": "101Ru", "quadrupole_coupling_size_MHz": 60.0, "highest_NQR_line_MHz": 16.7}, "B": {"Vzz_1e21_V_per_m2": -0.07, "asymmetry": 0.34, "Vzz_axis": "along c", "isotope": "11B", "quadrupole_coupling_size_MHz": 0.07, "highest_NQR_line_MHz": 0.036}}}, "ground_state": {"method": "r²SCAN", "program": "dft", "energy_above_hull_meV_per_atom": 0, "magnetic_order": "none"}, "notes_on_the_results": {"notes": ["By Löwdin's projections, B's p orbital along the axis of Vzz holds 0.84 electrons, and the two across it 0.89 each on average. These counts move charge from anions to cations, so they compare only between sites with like neighbours, and to about 0.03 electron. In our tests an imbalance of under 0.2 electron followed the gradient poorly.", "At Hf, W, Ru1 and Ru2, a coarser mesh of k-points may change the gradient by up to a quarter, or by 0.04 × 10²¹ V/m² where it is small."]}, "run_times": {"this_property": ["r²SCAN single point with electric field gradients, 2 runs (20 atoms): 22 s (324 k-points) and 23 s (700 k-points) on 16 vCPUs (Intel Xeon).", "r²SCAN single point (20 atoms, 324 k-points): 26 s on 16 vCPUs (Intel Xeon).", "Together these used 19 vCPU-minutes."]}}